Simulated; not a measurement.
{"formula": "TlWBr3Cl3", "space_group": "Cm", "property": "effective masses", "method": {"name": "r²SCAN+U+rVV10 without spin–orbit coupling or phonons, as the bare bands' conductivity masses, averaged over each edge's carriers at 300 K", "program": "The DFT code and BoltzTraP2 26.3.1", "known_error": "We have no test on magnets, whose masses depend strongly on the functional and the U."}, "notes": ["A carrier's mass is the harmonic mean over directions.", "The distance to the next band is the least at one k-point, among the states within 0.1 eV of the edge.", "The masses are averaged over magnetic domains.", "Spin–orbit coupling on its heavy atoms can change the masses markedly.", "The moments are held in their order, which a real crystal may have lost at 300 K. Another order, even of nearly the same energy, can halve or double a heavy mass.", "These masses can depend strongly on the U, and with the same U two codes differed by a quarter in one of our tests. Real carriers in such a crystal may hop as small polarons, which are left out.", "The remaining notes are on the crystal's structure and ground state.", "The magnetic orders were compared without spin–orbit coupling, which is strong on W, and can change which is lowest.", "r²SCAN+U+rVV10 can choose the wrong magnetic order, or give one to a crystal that really has none.", "A U can give moments to a compound with one d electron that really has none, as it does the metal SrVO₃, and VO₂, whose ions really pair.", "With a U, an order of the d orbitals can distort a crystal far more than it really does."], "caution": "The crystal's structure or ground state is in some doubt; see the notes after the results.", "structure": {"cell": {"a": 11.392, "b": 7.444, "c": 7.705, "beta": 130.34}, "sites": [["Tl", "2a", 0, 0, 0], ["W", "2a", 0.2518, 0, 0.7341], ["Br", "2a", 0.9728, 0, 0.4203], ["Br", "4b", 0.2133, 0.2421, 0.9234], ["Cl", "2a", 0.5114, 0, 0.0456], ["Cl", "4b", 0.2862, 0.2222, 0.5532]], "relaxed_in": "r²SCAN+U+rVV10 (U = 3 eV on W)", "starting_structure": "a calculated one, made by putting other elements into a structure from the Materials Project or the Crystallography Open Database and relaxing it with the learned potential PET-OMat"}, "values": {"electron_mass_mₑ": 1.5, "electron_masses_by_direction_mₑ": {"at 12° from the normal to the ab plane": 1.2, "along b": 1.6, "at 12° from a": 1.8}, "electron_density_of_states_mass_mₑ": 2.1, "effective_density_of_conduction_states_at_300_K_per_cm3": 7.4e+19, "distance_to_the_next_conduction_band_of_its_spin_eV": 0.07, "hole_mass_mₑ": 1.8, "hole_masses_by_direction_mₑ": {"along a": 1.0, "along b": 2.5, "normal to the ab plane": 3.2}, "hole_density_of_states_mass_mₑ": 1.8, "effective_density_of_valence_states_at_300_K_per_cm3": 5.9e+19, "distance_to_the_next_valence_band_of_its_spin_eV": 0.47}, "ground_state": {"method": "r²SCAN+U+rVV10", "program": "dft", "energy_above_hull_meV_per_atom": 39, "magnetic_order": "antiferromagnetic"}, "notes_on_the_results": {"notes": ["The magnetic cell is twice as large as the crystal's primitive cell. That folds the bands, so the next band can be the same one, brought from another wavevector.", "The remaining notes are on the crystal's structure and ground state.", "The crystal's relaxation began in space group R3m with 8 atoms in the primitive cell, and didn't keep that symmetry.", "The gap in r²SCAN+U+rVV10 may be too narrow, but a U on Mo or W can also open a gap in a crystal that is really a metal."]}, "run_times": {"this_property": ["r²SCAN+U+rVV10 single point with band energies, 5 runs (16 atoms, 90 k-points, spin-polarised): from 66 s (bands at 51 k-points) to 2.4 min (bands at 320 k-points) on 16 vCPUs (Intel Xeon), summing to 9.2 min.", "BoltzTraP2, band interpolation and Boltzmann transport (16 atoms, 8 bands, 567 irreducible k-points): 7 s on 4 vCPUs (AMD EPYC).", "Together these used 2.5 vCPU-hours."]}}